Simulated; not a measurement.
{"formula": "Lu2SiO5", "space_group": "P2_1/c", "property": "Seebeck coefficient against doping and temperature", "of": {"carriers": "electrons"}, "method": {"name": "Boltzmann equation at a constant relaxation time, on r²SCAN's bands with spin–orbit coupling", "program": "The DFT code and BoltzTraP2 26.3.1", "known_error": "In our only tests with gaps over 1 eV in r²SCAN, on three oxides and TiCoSb, whose gaps reach 2.2 eV, it fell short of all 14 measured coefficients, typically by a third. Our checks add no k-points between the lines that a note describes, so a value can occasionally be off by several times what they show, above all where many bands cross near an edge, as in a supercell."}, "notes": ["Each mass is that of one parabolic band with as many electrons and the same conductivity or Seebeck coefficient.", "The values without an axis are for grains of all orientations side by side. In so low a symmetry the axes are the conductivity's principal ones, which are found anew at each doping and temperature.", "While one sign of carrier conducts, the coefficient depends on how the relaxation time changes with energy, and not on its length. The second set of values has scattering in proportion to the density of states, which in doped crystals missed measurements by more, nearly always falling short, and sometimes had the wrong sign.", "The highest power factor is sought among the dopings of 10¹⁷ to 10²¹ per cm³ that give the coefficient the carriers' own sign, and leave the Fermi level within 0.5 eV of the gap.", "Doping only moves the Fermi level in the static crystal's bands, which is crude at 10²¹ per cm³. Phonon drag and polarons are left out, and whether the crystal can be so doped or so heated isn't calculated.", "The remaining notes are on the crystal's structure and ground state.", "A real form can lie above another if it is made at high pressure or temperature. DFT can also misrank two forms, as r²SCAN puts rutile above anatase, and hcp Co above bcc.", "The gap in r²SCAN is typically 20 to 30% too narrow, by our tests."], "caution": "Some of these results are doubtful; see the notes after them.", "values": {"net_doping_per_cm3": [1e+18, 1e+19, 1e+20, 1e+21], "seebeck_coefficient_microvolt_per_K": {"300 K": [-399, -208, -66, null], "600 K": [-489, -294, -121, null], "900 K": [-543, -346, -162, null]}, "seebeck_coefficient_with_scattering_by_density_of_states_microvolt_per_K": {"300 K": [-352, -166, -39, null], "600 K": [-438, -244, -78, null], "900 K": [-488, -292, -111, null]}, "seebeck_coefficient_by_axis_microvolt_per_K": {"best conducting": {"300 K": [-399, -209, -67, null], "600 K": [-491, -296, -123, null], "900 K": [-545, -349, -166, null]}, "second": {"300 K": [-398, -208, -65, null], "600 K": [-487, -292, -117, null], "900 K": [-536, -339, -153, null]}, "third": {"300 K": [-398, -208, -67, null], "600 K": [-490, -295, -123, null], "900 K": [-546, -349, -167, null]}}, "conductivity_over_relaxation_time_1e18_per_ohm_m_s": {"300 K": [0.057, 0.57, 5.3, null], "600 K": [0.054, 0.54, 5.1, null], "900 K": [0.051, 0.5, 4.8, null]}, "conductivity_over_relaxation_time_by_axis_1e18_per_ohm_m_s": {"best conducting": {"300 K": [0.064, 0.63, 5.9, null], "600 K": [0.061, 0.61, 5.7, null], "900 K": [0.058, 0.57, 5.4, null]}, "second": {"300 K": [0.056, 0.56, 5.1, null], "600 K": [0.053, 0.52, 4.8, null], "900 K": [0.048, 0.48, 4.4, null]}, "third": {"300 K": [0.052, 0.51, 4.8, null], "600 K": [0.049, 0.49, 4.6, null], "900 K": [0.046, 0.46, 4.4, null]}}, "fermi_level_above_the_conduction_band_bottom_eV": {"300 K": [-0.05, 0.01, 0.15, null], "600 K": [-0.17, -0.04, 0.14, null], "900 K": [-0.3, -0.12, 0.11, null]}, "conductivity_mass_in_electron_masses": {"300 K": [0.49, 0.5, 0.54, null], "600 K": [0.52, 0.52, 0.56, null], "900 K": [0.55, 0.56, 0.59, null]}, "seebeck_mass_in_electron_masses": {"300 K": [0.48, 0.48, 0.49, null], "600 K": [0.48, 0.49, 0.49, null], "900 K": [0.49, 0.49, 0.49, null]}, "highest_power_factor_over_relaxation_time_1e10_W_per_m_K2_s": {"300 K": 2.8, "600 K": 7.5, "900 K": 13}, "doping_at_that_power_factor_per_cm3": {"300 K": 3e+19, "600 K": 7e+19, "900 K": 1e+20}, "seebeck_coefficient_at_that_power_factor_microvolt_per_K": {"300 K": -134, "600 K": -141, "900 K": -152}, "gap_of_these_bands_eV": 5.18}, "structure": {"cell": {"a": 9.044, "b": 6.636, "c": 6.609, "beta": 101.55}, "sites": [["Lu", "4e", 0.0328, 0.1187, 0.2296], ["Lu", "4e", 0.3557, 0.141, 0.0082], ["Si", "4e", 0.2978, 0.5966, 0.0002], ["O", "4e", 0.1081, 0.1216, 0.925], ["O", "4e", 0.1152, 0.6455, 0.9769], ["O", "4e", 0.2884, 0.0599, 0.3023], ["O", "4e", 0.3565, 0.0632, 0.6842], ["O", "4e", 0.3993, 0.704, 0.5031]], "relaxed_in": "r²SCAN", "starting_structure": "a measured one from the Crystallography Open Database"}, "ground_state": {"method": "r²SCAN", "program": "dft", "energy_above_hull_meV_per_atom": 19, "magnetic_order": "none"}, "notes_on_the_results": {"notes": ["The bands have a gap of 5.18 eV, against a gap of 5.23 eV without spin–orbit coupling.", "Within 0.3 eV of their bottom, the conduction bands have minima at Γ (one valley).", "The sums count the calculated bands' states within 1.2 eV of the band edges, with BoltzTraP2's limit on the Fermi function's argument (fd._FD_XMAX) set to 60. For the second set, our script finds the mean squared velocity at each energy in bins of 0.005 meV, on up to eight randomly shifted k-meshes.", "BoltzTraP2 interpolated the bands from 370 k-points that symmetry leaves distinct, and misses further points near the edges by about 1 meV. The crystal's lattice planes lie up to 8.9 Å apart, so each k-point near a band edge was put on a line of 12 across the zone, at right angles to those planes. As a check, the sums were repeated with lines of half as many, and with a Fourier series that is smoother from one line to the next, each time with other random shifts. That changes the given tables of Seebeck coefficients and conductivities by 1% or less, with a coefficient's size taken as at least 86 μV/K and at most 500.", "A null Seebeck coefficient at one doping is where the Fermi level would lie over 0.5 eV beyond the gap, which wasn't calculated.", "The remaining notes are on the crystal's structure and ground state.", "The crystal lies 19 meV per atom above another structure of this formula, a measured one (COD 2300211) in space group C2/c."]}, "run_times": {"this_property": ["r²SCAN+SOC single point with band energies, 3 runs (32 atoms, 24 k-points): from 46 s (bands at 33 k-points) to 1.7 min (bands at 92 k-points) on 16 vCPUs (AMD EPYC), summing to 3.4 min.", "r²SCAN+SOC single point with band energies, 3 runs (32 atoms, 24 k-points): from 3.1 min to 6.4 min (both of those: bands at 84 k-points) on 16 vCPUs (Intel Xeon), summing to 15 min.", "BoltzTraP2, band interpolation and Boltzmann transport, 3 runs (32 atoms, 45 bands): from 49 s (247 irreducible k-points) to 56 s (370 irreducible k-points) on 4 vCPUs (AMD EPYC), summing to 2.6 min.", "BoltzTraP2, band interpolation and search for valleys (32 atoms, 45 bands, 125 irreducible k-points): 2 s on 4 vCPUs (AMD EPYC).", "Together these used 5.0 vCPU-hours."]}}